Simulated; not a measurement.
{"formula": "Au2Ga2Bi", "space_group": "I4/mmm", "property": "relaxed structure and formation energy", "method": {"name": "r²SCAN", "program": "dft", "known_error": "On compounds other than oxides and halides in our tests, it missed measured formation enthalpies by 0.06 eV per atom and volumes by 1.6% on average. Its competing phases and elements may have used any of our builds. Put on one zero, their energies agreed within 0.13 meV per atom in nine of ten, but about one magnetic run in fifty ended in another state."}, "notes": ["A learned potential took the relaxation's first steps, and DFT finished it. No distortion of lower symmetry was looked for, except any that an order of spins or orbitals brings, so the crystal may be unstable against one.", "The values with spin–orbit coupling rest on a further run, with no atom moved. All the others leave it out.", "The hull is built from a list of measured and predicted phases of these elements, in the same method. Most of those were relaxed by a learned potential and then loosely by DFT, which in a few left the potential's cell as it was.", "In our tests the cohesive energies of 22 transition metals missed by 0.4 eV per atom on average, and a compound carries its elements' errors in proportion.", "Without spin–orbit coupling, which lowers free atoms of Tl, Pb, Bi and Po, the cohesive energy is too high.", "The states at the Fermi level are averaged over about 0.1 eV.", "The formation energy is relative to fcc Au, α-Ga and rhombohedral Bi.", "Our list of phases has no other structure of this formula, so none was compared."], "values": {"formation_energy_eV_per_atom": -0.078, "energy_above_hull_meV_per_atom": 97, "cohesive_energy_eV_per_atom": 3.04, "band_gap_eV": 0.0, "states_at_fermi_level_per_eV_per_atom": 0.37, "unenhanced_sommerfeld_coefficient_mJ_per_K2_per_mol_of_atoms": 0.88, "density_g_per_cm3": 12.12, "volume_Å3_per_atom": 20.34, "magnetic_order": "none", "formation_energy_with_spin_orbit_eV_per_atom": -0.081, "band_gap_with_spin_orbit_eV": 0.0, "states_at_fermi_level_with_spin_orbit_per_eV_per_atom": 0.33, "dimensions_of_bonding": 3, "is_polar": false, "nearest_neighbours_Å": {"Au–Ga": 2.63, "Au–Bi": 3.19}, "neighbours": {"Au": "4 Ga at 2.63 Å, 1 Au at 2.84 Å and 4 Bi at 3.19 Å", "Ga": "4 Au at 2.63 Å and 4 Ga at 2.86 Å", "Bi": "8 Au at 3.19 Å [distorted cube]"}, "shortest_distances_of_other_pairs_Å": {"Ga–Bi": 3.71}, "lowest_mixture_of_other_formulas": [{"formula": "AuGa", "space_group": "Pnma", "share_of_atoms": 0.8, "formation_energy_eV_per_atom": -0.219, "structure_is_from": "the Materials Project"}, {"formula": "Bi", "share_of_atoms": 0.2}], "energy_above_that_mixture_meV_per_atom": 97}, "structure": {"cell": {"a": 4.045, "c": 12.432}, "sites": [["Au", "4e", 0, 0, 0.3856], ["Ga", "4d", 0, 0.5, 0.25], ["Bi", "2a", 0, 0, 0]], "relaxed_in": "r²SCAN", "before_relaxation": {"source": "a calculated one from the Alexandria database", "space_group": "I4/mmm", "cell": {"a": 4.096, "c": 12.547}, "sites": [["Au", "4e", 0, 0, 0.3868], ["Ga", "4d", 0, 0.5, 0.25], ["Bi", "2a", 0, 0, 0]]}}, "notes_on_the_results": {"notes": ["No lower state came from starting with parallel or opposed spins."]}, "run_times": {"relaxation_and_ground_state": ["The learned potential PET-MAD, first guess at the structure, which DFT may not use (5 atoms): 9 s on 4 vCPUs (AMD EPYC).", "r²SCAN single point, 8 runs: from 6 s (5 atoms, 288 k-points, light settings) to 16 s (10 atoms, 144 k-points, spin-polarised, light settings) on 4 vCPUs (AMD EPYC), summing to 73 s.", "r²SCAN single point (10 atoms, 144 k-points, spin-polarised, light settings): 7 s on 16 vCPUs (AMD EPYC).", "r²SCAN relaxation, 2 runs (5 atoms): 13 s (400 k-points, 6 steps) and 17 s (864 k-points, 5 steps) on 4 vCPUs (AMD EPYC).", "r²SCAN single point with band energies (5 atoms, 512 k-points, bands at 187 k-points): 19 s on 4 vCPUs (AMD EPYC).", "r²SCAN single point with density of states (5 atoms, 243 k-points, 1,944-point k-mesh for the density of states): 16 s on 4 vCPUs (AMD EPYC).", "r²SCAN+SOC single point with density of states (5 atoms, 243 k-points, 1,944-point k-mesh for the density of states): 14 s on 16 vCPUs (AMD EPYC).", "Together these used 15 vCPU-minutes."]}}